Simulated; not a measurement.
{"formula": "ZrTiZn17", "space_group": "R3m", "property": "orbital make-up of the electronic states", "method": {"name": "r²SCAN, with Löwdin's projections of the states", "program": "our DFT code", "known_error": "In our tests on 61 crystals, our DFT code and VASP agreed within 0.05 eV on a centre and 1 point on a share nine times in ten, but another choice of orbitals often changes a share by 10 to 60% of itself, and typically moves a centre by 0.1 eV, or by 0.3 for an early metal's d and 0.7 for a metal's p."}, "notes": ["Our DFT code projects the states on free atoms' orbitals, made orthogonal by Löwdin's method, and our own script averages over energy, so counts and shares are approximate.", "A shell's centre is the mean energy of the middle 80% of its filled states, over all its element's atoms, and its marks are the means around their 10% and 90% points. Its count includes its share of the bonds, so a formally empty shell has one too.", "In our tests against measurement (in arXiv:1505.05245 and arXiv:2007.11150), r²SCAN put the d states of Zn and Cd 1.6 to 3.2 eV too high.", "Energies are from the Fermi level, and states are counted down to −17 eV. A shell may have gaps between its marks, so its centre is a mean and needn't be a level. Weight in a distant band can pull a mark far out, and the centre too.", "Densities of states are of both spins, and are converged to about 5%, except beside narrow peaks and in dips. Those at the Fermi level are averaged over about 0.1 eV, so beside a steep edge they take in its tail."], "caution": "Some of these results are doubtful; see the notes after them.", "structure": {"cell": {"a": 8.67, "c": 12.767}, "sites": [["Zr", "3a", 0, 0, -0.0014], ["Ti", "3a", 0, 0, 0.3366], ["Zn", "3a", 0, 0, 0.5624], ["Zn", "3a", 0, 0, 0.7645], ["Zn", "9b", 0.1635, 0.8365, 0.15], ["Zn", "9b", 0.1696, 0.8304, 0.5013], ["Zn", "9b", 0.1755, 0.8245, 0.8471], ["Zn", "18c", 0.0296, 0.3596, 0.3327]], "relaxed_in": "r²SCAN", "starting_structure": "a calculated one from the Alexandria database"}, "values": {"filled_shells": {"Zr 4d": {"electrons_per_atom": 3.9, "centre_eV": -1.98, "lower_mark_eV": -6.1, "upper_mark_eV": -0.4}, "Ti 3d": {"electrons_per_atom": 3.3, "centre_eV": -1.32, "lower_mark_eV": -4.3, "upper_mark_eV": -0.2}, "Zn 3d": {"electrons_per_atom": 10.0, "centre_eV": -8.03, "lower_mark_eV": -8.8, "upper_mark_eV": -7.4}}, "states_at_the_fermi_level_per_eV_per_atom": 0.3, "mean_states_per_eV_per_atom_in_ranges_from_the_fermi_level": {"−1.5 to 0 eV": 0.32, "−0.3 to 0 eV": 0.24, "0 to 0.3 eV": 0.26, "0 to 1.5 eV": 0.36}, "shares_at_the_fermi_level_percent": {"Ti 3d": 36, "Zr 4d": 20, "Zn 3d": 2, "the rest": 43}, "states_at_the_fermi_level_per_eV_per_atom_of_its_element": {"Zr 4d": 1.09, "Ti 3d": 2.0, "Zn 3d": 0.006}}, "ground_state": {"method": "r²SCAN", "program": "our DFT code", "energy_above_hull_meV_per_atom": 25, "magnetic_order": "antiferromagnetic"}, "notes_on_the_results": {"notes": ["Within 1.5 eV of the Fermi level the density of states, per eV and atom and averaged over about 0.1 eV, is highest (0.52) at +1.35 eV. Within 1.5 eV of the Fermi level it is lowest (0.22) at +0.40 eV.", "The rest of the states lies in shells that aren't named, such as most elements' outer s, or in no orbital, as between the atoms. At the Fermi level it is so large that the named shells are a poor description. Most metals' empty p shells aren't projected on, so their neighbours' counts and shares take in part of that weight.", "The remaining notes are on the crystal's structure and ground state.", "Only some starts reach its moments, and DFT often gives such a metal moments that the real one lacks, so this one's may not be real."]}, "run_times": {"this_property": ["Our DFT code, r²SCAN single point with density of states (38 atoms, 5×5×5 k-mesh, 9×9×9 k-mesh for the density of states, spin-polarised): 16 min on 16 vCPUs (Intel Xeon)."]}}